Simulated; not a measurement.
{"material": "amorphous SiO₂/largely crystalline HfO₂ with an oxide layer of 50% Tb and 50% Ti", "family": "dipole layers between amorphous silica and largely crystalline hafnia", "design": {"dopant": "Tb", "codopant": "Ti", "share": 50}, "added_cations_1e14_per_cm2": {"Tb": 3.63, "Ti": 3.63}, "method": "Learned potentials made this structure. NEP89 quenched the two films, and PET-MAD relaxed them, and then, with every mass set to 25 u, melted the middle of the stack at 5000 K, held it at 3200 K for 4.5 ps, cooled it to 1400 K in 9 ps and then to 100 K, and relaxed it. r²SCAN in our DFT code at 500 eV (PAW, Γ point, dipole correction) then relaxed it for up to 12 steps, towards 0.12 eV/Å. Atoms tagged 0 stayed where the potentials put them, and those tagged 2 moved as one body. The undoped stacks' and crystalline oxides' values were calculated beforehand in our DFT code, with the same PAW files. A threshold shift is the vacuum step of a blank, which is the same stack with a layer of HfO₂, less this stack's. The learned potential is poor for open 4f shells, so it melted Y in place of Tb, and only the DFT relaxation tells the two apart. There Tb is trivalent, with its 4f electrons held in the core, so their levels are left out of the gap.", "check_against_measurements": "This method missed its check: for six elements, differences between mean shifts were 0.32 V off, where 0.25 was allowed and predicting no change gives 0.44. That supports a large change's direction, and not its size. The other quantities are unchecked. No measured shift was compared for Tb. Measured with Ti alone, in other stacks: about +0.25 V for 1 nm of its oxide (Maeng et al., Applied Physics Letters 96, 082905, 2010).", "limits": "There is no silicon channel, gate metal or fixed charge, and the layer was put at the interface by hand. The potentials have no explicit long-range electrostatics. PET-MAD's energies favour large dipoles more than r²SCAN's do, so it probably exaggerates differences between layers. The slab's free faces can set its gap. The melt's height is fixed by an assumed volume for each oxide, which the added thickness mostly repeats.", "note": "This is one small glass. Its step scatters from glass to glass by 0.6 to 1.2 V, depending on the layer, so only the mean of many is a prediction. A state's shares are as our DFT code divides it among the atoms, and another division would give other shares.", "caution": "Some of these results are doubtful; see the notes after them.", "zero_of_the_shifts": "The blank only adds HfO₂ to HfO₂, which should shift nothing, yet its vacuum step lies 0.26 ± 0.05 V from that of the stack with no layer, for an unknown cause. So the zero of these shifts is unsure by about that much, and those from the blank were mostly more negative than the measured ones. This layer's mean shift is negative from the blank and positive from the stack with no layer, so the calculation doesn't show which way it moves a threshold.", "threshold_shift_of_all_cells_V": {"mean": -0.234, "standard_error": 0.068, "cells": 128, "mean_from_the_stack_with_no_layer": 0.031}, "r2SCAN": {"vacuum_step_hafnia_less_silica_eV": 0.333, "slab_gap_eV": 3.25, "highest_filled_state_shares": {"Si": 0.0, "O": 0.96, "Hf": 0.04, "Ti": 0.0, "Tb": 0.0}, "lowest_empty_state_shares": {"Si": 0.0, "O": 0.25, "Hf": 0.06, "Ti": 0.68, "Tb": 0.01}, "threshold_shift_V": -0.729, "largest_force_left_eV_per_angstrom": 0.116, "dopants": {"Tb": {"effective_coordination_number": 5.21, "oxygen_bond_angstrom": 2.29, "share_of_its_oxygens_on_Si": 0.39, "share_of_its_oxygens_on_Hf": 0.61}, "Ti": {"effective_coordination_number": 4.59, "oxygen_bond_angstrom": 1.89, "share_of_its_oxygens_on_Si": 0.32, "share_of_its_oxygens_on_Hf": 0.63}}, "Si_O_Si_bridges": 39, "oxygens_on_one_Si": 17, "O_O_bonds": 0}, "structure_from_the_learned_potentials": {"cell_angstrom": [10.5, 10.5, 30.0], "elements": "Si O O Si Si Si Si O O Si Si O Si O O O O O O Si O O Si O O O O Si O Si O Si O O O O O O Si O O O Si O Si O Si Si O Si O Si Si O O Si O O O O O O O Si O Si O O O O O O O O O O Hf O O O O O O Hf Hf O Hf Hf Hf Hf O Hf O O Hf Hf Hf O O O O O O Hf Hf O O O O O O O Hf O O Hf O O O O O Hf O Hf O O O O O O O Hf O Hf O Hf Hf O O O Hf O Hf Hf O O Ti O O O Tb O O Ti O Tb Ti Tb O O Tb O O O Ti O", "tags": "1110011111001010100011011001101010001010101110000111001010011011011101011112112112111111121112112111212211211121221112212111221212211211211122111111111111111111111111", "positions_angstrom": [[3.603, 9.788, 11.155], [3.252, 4.89, 10.552], [10.206, 6.382, 12.021], [3.596, 3.694, 6.61], [5.059, 10.08, 8.43], [10.157, 6.935, 10.54], [0.657, 0.584, 13.072], [9.83, 3.67, 12.513], [10.479, 9.893, 12.122], [2.52, 0.7, 15.127], [6.963, 6.134, 8.198], [6.933, 4.547, 8.488], [0.626, 9.564, 10.649], [4.485, 0.013, 5.22], [8.862, 7.87, 10.41], [4.47, 0.942, 7.734], [4.016, 0.623, 11.983], [0.477, 1.61, 7.877], [4.698, 9.013, 7.282], [1.615, 8.083, 7.069], [5.209, 4.473, 17.592], [10.178, 5.837, 9.346], [4.222, 6.594, 6.563], [1.55, 1.704, 12.272], [0.854, 8.002, 10.316], [10.227, 4.294, 7.219], [6.672, 10.283, 8.597], [4.069, 7.488, 13.256], [4.022, 1.084, 14.669], [5.058, 1.201, 6.217], [9.774, 1.078, 13.77], [3.952, 9.093, 5.818], [10.12, 10.43, 9.708], [4.401, 7.62, 5.282], [2.312, 8.982, 5.86], [0.42, 6.954, 6.997], [8.778, 2.85, 15.306], [8.428, 6.353, 7.495], [3.005, 3.718, 9.475], [5.656, 6.439, 7.305], [2.12, 10.14, 10.597], [4.059, 3.789, 8.158], [5.624, 1.182, 15.058], [3.221, 2.29, 10.201], [7.399, 3.337, 9.411], [4.502, 2.638, 5.766], [7.608, 0.792, 7.698], [0.862, 3.185, 7.694], [8.03, 2.126, 8.569], [7.331, 7.648, 10.935], [3.605, 8.466, 12.043], [3.105, 1.957, 11.797], [9.959, 5.845, 7.736], [2.048, 3.235, 6.594], [6.938, 9.108, 11.494], [10.395, 0.1, 8.131], [6.694, 6.964, 9.569], [1.39, 3.783, 9.121], [3.802, 5.15, 5.962], [4.498, 9.618, 9.832], [1.782, 10.302, 13.97], [8.996, 0.065, 7.269], [1.858, 5.059, 12.949], [3.256, 4.812, 12.204], [0.916, 9.347, 7.87], [9.678, 0.826, 18.942], [7.271, 3.253, 10.938], [7.252, 6.591, 12.166], [6.688, 1.162, 6.382], [3.73, 3.266, 12.535], [2.917, 7.122, 7.478], [4.273, 5.982, 12.643], [7.736, 4.16, 17.715], [5.812, 6.271, 15.949], [9.434, 10.209, 20.065], [6.821, 0.368, 24.78], [2.262, 5.995, 15.619], [2.293, 9.127, 18.854], [8.751, 6.144, 23.14], [1.408, 1.853, 15.386], [3.683, 5.438, 19.985], [10.015, 4.104, 22.399], [1.92, 7.564, 16.943], [7.968, 3.634, 19.586], [7.048, 6.692, 14.149], [9.563, 2.274, 19.782], [2.684, 0.586, 19.158], [5.295, 6.796, 20.319], [0.322, 2.501, 21.529], [5.349, 5.945, 23.65], [1.315, 3.812, 20.225], [5.644, 2.455, 21.812], [3.564, 7.667, 21.162], [3.662, 9.536, 23.608], [5.94, 10.252, 19.952], [10.415, 6.052, 21.755], [7.688, 7.723, 22.434], [3.975, 10.475, 20.767], [10.148, 10.187, 15.903], [2.903, 2.494, 18.185], [6.734, 4.946, 24.624], [5.462, 7.958, 13.879], [0.454, 7.645, 22.904], [5.581, 9.987, 23.59], [2.553, 6.985, 18.981], [9.158, 7.711, 20.954], [7.495, 2.811, 22.69], [6.33, 6.159, 21.933], [6.304, 8.515, 20.965], [10.31, 5.344, 17.924], [2.073, 2.608, 22.525], [2.469, 5.329, 17.634], [2.826, 0.679, 22.352], [6.147, 8.015, 23.76], [4.021, 2.594, 20.507], [9.287, 4.661, 16.24], [6.118, 4.055, 20.126], [6.467, 0.4, 21.973], [4.707, 4.231, 22.627], [2.693, 10.28, 16.472], [3.595, 6.676, 24.152], [3.0, 4.259, 21.493], [1.512, 0.95, 20.709], [9.276, 6.76, 18.92], [8.63, 9.402, 23.051], [9.974, 0.936, 22.495], [2.965, 7.424, 14.439], [8.986, 2.532, 24.729], [7.066, 6.602, 19.137], [1.922, 5.77, 22.118], [4.542, 1.422, 23.176], [1.345, 3.845, 18.24], [0.691, 0.636, 18.271], [8.264, 1.06, 23.611], [4.533, 7.447, 18.465], [10.219, 9.447, 21.811], [8.388, 4.187, 23.825], [6.556, 1.743, 19.772], [0.73, 6.792, 19.878], [9.002, 5.136, 20.283], [2.545, 7.803, 22.908], [1.54, 9.734, 22.656], [4.94, 2.763, 18.662], [0.923, 9.283, 17.197], [6.672, 1.322, 13.796], [8.723, 0.918, 17.631], [6.607, 5.814, 17.566], [8.712, 5.341, 14.29], [6.241, 4.54, 14.153], [6.081, 10.306, 15.798], [8.092, 9.42, 16.69], [5.619, 2.465, 16.095], [10.444, 3.04, 17.074], [10.067, 1.611, 15.849], [8.241, 6.458, 16.85], [4.656, 9.174, 17.062], [5.192, 4.293, 15.611], [7.83, 3.3, 13.269], [0.507, 5.228, 15.214], [9.743, 8.459, 17.924], [7.958, 10.016, 13.11], [4.644, 0.58, 18.399], [8.024, 8.448, 14.582], [3.508, 4.5, 15.23], [10.484, 5.075, 13.233], [6.558, 9.312, 18.272]]}, "structure_after_r2SCAN": {"cell_angstrom": [10.5, 10.5, 30.0], "elements": "Si O O Si Si Si Si O O Si Si O Si O O O O O O Si O O Si O O O O Si O Si O Si O O O O O O Si O O O Si O Si O Si Si O Si O Si Si O O Si O O O O O O O Si O Si O O O O O O O O O O Hf O O O O O O Hf Hf O Hf Hf Hf Hf O Hf O O Hf Hf Hf O O O O O O Hf Hf O O O O O O O Hf O O Hf O O O O O Hf O Hf O O O O O O O Hf O Hf O Hf Hf O O O Hf O Hf Hf O O Ti O O O Tb O O Ti O Tb Ti Tb O O Tb O O O Ti O", "tags": "1110011111001010100011011001101010001010101110000111001010011011011101011112112112111111121112112111212211211121221112212111221212211211211122111111111111111111111111", "positions_angstrom": [[3.699, 9.769, 11.181], [3.248, 4.897, 10.561], [10.333, 6.326, 12.003], [3.596, 3.694, 6.61], [5.059, 10.08, 8.43], [10.231, 6.905, 10.535], [0.813, 0.499, 13.078], [10.168, 3.618, 12.613], [10.583, 9.831, 12.127], [2.781, 0.55, 15.049], [6.963, 6.134, 8.198], [6.933, 4.547, 8.488], [0.705, 9.529, 10.639], [4.485, 0.013, 5.22], [8.945, 7.853, 10.404], [4.47, 0.942, 7.734], [4.122, 0.645, 11.929], [0.477, 1.61, 7.877], [4.698, 9.013, 7.282], [1.615, 8.083, 7.069], [5.544, 4.341, 17.595], [10.193, 5.814, 9.337], [4.222, 6.594, 6.563], [1.644, 1.658, 12.271], [0.923, 7.97, 10.275], [10.227, 4.294, 7.219], [6.672, 10.283, 8.597], [4.302, 7.458, 13.265], [4.288, 0.955, 14.616], [5.058, 1.201, 6.217], [9.953, 0.975, 13.834], [3.952, 9.093, 5.818], [10.192, 10.423, 9.722], [4.401, 7.62, 5.282], [2.312, 8.982, 5.86], [0.42, 6.954, 6.997], [9.041, 2.755, 15.375], [8.428, 6.353, 7.495], [3.005, 3.726, 9.476], [5.656, 6.439, 7.305], [2.205, 10.085, 10.625], [4.059, 3.789, 8.158], [5.881, 1.055, 15.028], [3.235, 2.293, 10.177], [7.498, 3.376, 9.42], [4.502, 2.638, 5.766], [7.608, 0.792, 7.698], [0.862, 3.185, 7.694], [8.03, 2.126, 8.569], [7.415, 7.613, 10.921], [3.784, 8.479, 12.11], [3.177, 1.957, 11.773], [9.959, 5.845, 7.736], [2.048, 3.235, 6.594], [7.007, 9.052, 11.501], [10.395, 0.1, 8.131], [6.732, 6.977, 9.559], [1.39, 3.783, 9.121], [3.802, 5.15, 5.962], [4.541, 9.573, 9.828], [2.008, 10.205, 13.87], [8.996, 0.065, 7.269], [2.083, 5.176, 13.077], [3.394, 4.833, 12.207], [0.916, 9.347, 7.87], [10.024, 0.683, 18.971], [7.555, 3.324, 10.95], [7.421, 6.512, 12.11], [6.688, 1.162, 6.382], [3.799, 3.267, 12.505], [2.917, 7.122, 7.478], [4.476, 5.974, 12.576], [8.054, 4.06, 17.784], [6.188, 6.1, 15.925], [9.754, 10.086, 20.109], [7.173, 0.234, 24.814], [2.545, 5.873, 15.6], [2.824, 9.011, 18.748], [9.103, 6.011, 23.174], [1.676, 1.699, 15.364], [4.02, 5.306, 20.012], [10.367, 3.97, 22.433], [2.199, 7.398, 16.965], [8.304, 3.511, 19.642], [7.266, 6.543, 14.098], [9.929, 2.146, 19.784], [3.049, 0.484, 19.211], [5.634, 6.679, 20.361], [0.674, 2.368, 21.568], [5.7, 5.811, 23.684], [1.67, 3.676, 20.258], [5.987, 2.337, 21.865], [3.915, 7.55, 21.187], [4.013, 9.402, 23.642], [6.302, 10.148, 19.989], [10.769, 5.917, 21.792], [8.039, 7.589, 22.468], [4.343, 10.355, 20.796], [10.484, 10.038, 15.919], [3.237, 2.376, 18.234], [7.085, 4.812, 24.658], [5.726, 7.882, 13.865], [0.805, 7.512, 22.938], [5.933, 9.853, 23.624], [2.907, 6.832, 18.957], [9.518, 7.58, 20.993], [7.847, 2.677, 22.724], [6.666, 6.032, 21.958], [6.644, 8.396, 20.99], [10.628, 5.192, 17.98], [2.425, 2.474, 22.559], [2.79, 5.17, 17.622], [3.177, 0.546, 22.386], [6.498, 7.881, 23.794], [4.36, 2.453, 20.552], [9.575, 4.544, 16.306], [6.443, 3.931, 20.152], [6.818, 0.266, 22.007], [5.059, 4.098, 22.661], [2.987, 10.101, 16.357], [3.946, 6.542, 24.186], [3.344, 4.131, 21.522], [1.854, 0.796, 20.757], [9.619, 6.638, 18.961], [8.981, 9.268, 23.085], [10.325, 0.802, 22.529], [3.268, 7.368, 14.506], [9.338, 2.398, 24.763], [7.421, 6.462, 19.219], [2.274, 5.637, 22.152], [4.893, 1.288, 23.21], [1.658, 3.717, 18.269], [1.052, 0.46, 18.334], [8.615, 0.927, 23.645], [4.94, 7.208, 18.419], [10.569, 9.321, 21.853], [8.739, 4.053, 23.859], [6.92, 1.632, 19.814], [1.109, 6.672, 19.892], [9.362, 5.002, 20.324], [2.896, 7.67, 22.942], [1.892, 9.601, 22.69], [5.274, 2.661, 18.707], [1.275, 9.16, 17.201], [6.896, 1.223, 13.746], [9.089, 0.76, 17.645], [6.891, 5.731, 17.632], [8.94, 5.24, 14.341], [6.482, 4.412, 14.072], [6.385, 10.18, 15.75], [8.434, 9.2, 16.711], [5.911, 2.345, 16.04], [10.776, 2.901, 17.081], [10.34, 1.485, 15.875], [8.565, 6.378, 16.973], [4.943, 9.066, 17.107], [5.512, 4.182, 15.601], [8.135, 3.159, 13.302], [0.745, 5.173, 15.268], [10.109, 8.341, 17.975], [8.063, 9.855, 13.172], [4.997, 0.49, 18.422], [8.291, 8.243, 14.6], [3.829, 4.412, 15.216], [10.683, 5.089, 13.291], [6.875, 9.193, 18.292]]}, "notes_on_the_results": {"known_limit": "Where our DFT code holds a lanthanide's 4f shell in the core, it uses pslibrary's PAW files with an added f projector. That projector was set by agreement with VASP, so a repeat in VASP isn't wholly independent. "}, "run_times": ["melt and quench of 2 cells with the learned potential PET-MAD, 64 runs (166 atoms): 2,041 to 7,983 s each on 4 vCPUs (AMD EPYC, Intel Xeon).", "r²SCAN relaxation in our DFT code, 128 runs (166 atoms): 125 to 1,268 s each on 16 vCPUs (AMD EPYC, Intel Xeon).", "HSE06 single point in our DFT code, 4 runs (166 atoms): 578 to 921 s each on 16 vCPUs (AMD EPYC, Intel Xeon)."]}